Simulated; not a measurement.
{"step": "Ir(C2H4)2(Cp)* → Ir(C2H4)2* + (Cp)*", "abbreviations": {"Cp": "cyclopentadienyl, C5H5"}, "face": "Ir(211)", "about": "Part of a network of reactions for the thermal atomic layer deposition of Ir on itself. The slab was cut from the crystal at rev-vdW-DF2's lattice (a = 3.859 Å), and is 8.5 Å thick, with its lowest 50% of atoms held. It has (111) terraces three atoms wide, between (100) steps. In rev-vdW-DF2's tests of this slab with Cl, CO and an adatom, a finer k-mesh than the energies' moved an energy of adsorption by up to 0.008 eV (0.4%), a wider cell (where the site was the same) by 0.009 eV (0.5%), and more held layers by 0.02 eV (1.2%), where the percentages are of those energies' mean size.", "method": "Plane-wave PAW DFT in our DFT code. rev-vdW-DF2 made the structures and vibrations, from starts that learned potentials proposed, and r²SCAN+rVV10, optB88-vdW and RPBE are single points on those structures. optB88-vdW is close kin to rev-vdW-DF2, so their agreement shows little, and RPBE has no dispersion, so it binds large fragments too weakly. A star marks what is adsorbed. Each fragment is alone in its cell on a clean face, where a film that grows is crowded and rough. Energies are electronic, with no zero-point energy unless they say so. The slab is Ir120, with its lowest 60 atoms held, in a cell of 1.82 nm² by 25 Å, with a dipole correction. Its k-mesh is 2×2 shifted for structures and 2×2 shifted for energies, which are extrapolated from a Gaussian smearing of 0.2 eV. Each energy had a search for lower electronic states. rev-vdW-DF2's also tested for a magnet, and the other methods have spin only where it found one. Wavenumbers are with the slab held still, so by the reduced mass the stretch of a bond to one of its atoms is too low, by up to about half where that atom is much the lighter. Reactants and products are each at their lowest found, and apart, from runs that aren't among those timed here. For a metal complex that any cycle doses, a whole silane, H2, O2, O3 and N2O, that is only among the forms in which it lands from the gas. Free molecules and solids were relaxed in rev-vdW-DF2 too, in cells and meshes of their own, and each method has one cutoff for them and the slab. Atoms count as bonded within 1.22 times the sum of their covalent radii plus 0.1 Å, and hollows of different stacking aren't told apart.", "search": "The learned potential PET-MAD began 64 scans, and refined the lowest. Another learned potential climbed from 32 copies of the lowest tops. A second search began from a low pose of Ir(C2H4)2(Cp)* that DFT had relaxed. DFT tried 3 of the lowest paths, and a lower one may exist. Moves between sites and conformers are taken to be faster than the step. One calculator jumped between all these structures, which is the likely cause of any warning on its trajectory's energy.", "known_errors": ["Against 15 barriers of small molecules on Ru, Rh, Ir and NiAl, derived from measurements (three are those of functionals that match molecular beams, one of them RPBE), the mean absolute error was 0.41 eV (46% of the mean size) in rev-vdW-DF2, 0.50 (55%) in r²SCAN+rVV10, 0.35 (39%) in optB88-vdW and 0.16 (18%) in RPBE. On average rev-vdW-DF2 put the 7 from the gas 0.56 eV (77%) too low, the 5 splittings on the surface 0.29 eV (31%) too low and the 3 recombinations 0.28 eV (22%) too high. In rev-vdW-DF2, 29 differences between them of over 0.2 eV (0.87 on average) were 58% off, and 86% had the right sign. So rev-vdW-DF2 missed our pass mark (0.2 eV and 25%, with differences under 50% off and 85% right in sign). RPBE met it. Trends between faces are barely tested. No measured case had a halogen, a precursor or a large ligand, or was on Mo or a silicide.", "In all 26 whole reactions that were checked against tabulated enthalpies (of metal halides, carbonyls and RuO₄), all four methods put the way from the gaseous precursor to the film too far uphill, by a mean 1.6 to 1.9 eV a molecule (47% to 57% of the mean size). Their spread doesn't show this error, and how it's shared among the steps is unknown.", "A random 162 steps were searched again on PET-MAD alone, about three times as hard and from another seed. In rev-vdW-DF2 its top was over 0.1 eV lower (about 14% of a typical barrier) in 24, and that much higher in 11. Only 10 of the lower ones were converged saddles that lead to the products, and those were at most 0.5 eV lower.", "As a test of the program alone, VASP made r²SCAN+rVV10 single points on the same structures for 1099 steps of smaller fragments without spin. Its barriers differed from our DFT code's by a mean 0.004 eV (0.6% of their mean size), and by at most 0.03."], "outcome": "The top is a saddle that was converged on DFT's forces, with a negative curvature along its mode. DFT relaxations from its two sides gave the structures before and after it. Those could stop at 0.05 eV/Å, so either may be a shelf and no true minimum.", "top_above_the_reactants_eV": {"rev-vdW-DF2": 0.01, "r²SCAN+rVV10": 0.01, "optB88-vdW": 0.03, "RPBE": 0.02, "range": "0.02 eV, of values near zero (0.02 eV without RPBE)"}, "top_above_the_free_molecule_eV": {"rev-vdW-DF2": -4.9, "r²SCAN+rVV10": -5.62, "optB88-vdW": -4.7, "RPBE": -2.33, "range": "3.29 eV, 75% of their mean size (0.92 eV without RPBE)", "signs": "agree"}, "reaction_energy_eV": {"rev-vdW-DF2": -0.82, "r²SCAN+rVV10": -0.85, "optB88-vdW": -0.8, "RPBE": -1.01, "range": "0.21 eV, 24% of their mean size (0.05 eV without RPBE)", "signs": "agree"}, "rates": {"about": "By transition-state theory, at kT/h over the highest in free energy of the top and the two sides, with no tunnelling, diffusion or count of equivalent paths. Where two fragments meet, a constant is per site, and is to be multiplied by both coverages. The adsorbate's atoms vibrate harmonically on a rigid slab, with imaginary modes and those under 50 cm⁻¹ raised to that, which understates the entropy of what is loosely bound.", "°C": [200, 300, 400], "forward": {"rev-vdW-DF2_zero_point_change_to_the_top_eV": -0.02, "rev-vdW-DF2_prefactor_over_the_top_at_300_°C_per_s": "2.2e+12", "log10_rate_constant_per_s": {"rev-vdW-DF2": [12.4, 12.4, 12.4], "r²SCAN+rVV10": [12.5, 12.5, 12.5], "optB88-vdW": [12.2, 12.2, 12.3], "RPBE": [12.4, 12.4, 12.4], "range": [0.3, 0.3, 0.2], "range_without_RPBE": [0.3, 0.3, 0.2]}}, "backward": {"rev-vdW-DF2_zero_point_change_to_the_top_eV": -0.07, "rev-vdW-DF2_prefactor_over_the_top_at_300_°C_per_s": "2.1e+12", "log10_rate_constant_per_s": {"rev-vdW-DF2": [4.2, 5.6, 6.7], "r²SCAN+rVV10": [3.9, 5.4, 6.5], "optB88-vdW": [4.2, 5.7, 6.7], "RPBE": [2.1, 3.9, 5.2], "range": [2.1, 1.8, 1.5], "range_without_RPBE": [0.3, 0.3, 0.2]}}, "from_the_gas": {"about": "Of an ideal gas that is trapped at every collision, and then either leaves or takes this step, on 15 sites a nm².", "collisions_per_site_and_s_at_10_Pa": [4600.0, 4100.0, 3800.0], "log10_chance_per_collision": {"rev-vdW-DF2": [0.0, 0.0, 0.0], "r²SCAN+rVV10": [0.0, 0.0, 0.0], "optB88-vdW": [0.0, 0.0, 0.0], "RPBE": [0.0, 0.0, 0.0], "range": [0.0, 0.0, 0.0], "range_without_RPBE": [0.0, 0.0, 0.0]}}}, "in_rev-vdW-DF2": {"apart": {"Ir(C2H4)2(Cp)*": "Ir to 5 Ir; C to 1 Ir (×6); H to 1 Ir", "Ir(C2H4)2*": "Ir to 5 Ir; C to 2 Ir; H to 1 Ir", "(Cp)*": "C to 1 Ir (×5)"}, "along_the_path": {"before": {"eV_against_the_top_on_the_structures_mesh": -0.01, "parting_Ir1–C16_Å": 2.31, "bonded": "Ir to 5 Ir; C to 1 Ir (×6); H to 1 Ir"}, "top": {"eV_against_the_top_on_the_structures_mesh": 0.0, "parting_Ir1–C16_Å": 2.44, "bonded": "Ir to 5 Ir; C to 1 Ir (×6); H to 1 Ir"}, "after": {"eV_against_the_top_on_the_structures_mesh": -0.57, "parting_Ir1–C16_Å": 3.05, "bonded": "Ir to 5 Ir; C to 1 Ir (×7); H to 1 Ir"}}, "at_the_top": {"bonds_to_the_slab_Å": {"Ir1–Ir(s)": [2.62, 2.71, 2.72, 2.81, 2.82], "C2–Ir(s)": [2.12], "C11–Ir(s)": [2.1], "H13–Ir(s)": [1.96], "C14–Ir(s)": [2.2], "C18–Ir(s)": [2.2], "C20–Ir(s)": [2.18], "C22–Ir(s)": [2.18]}, "own_bonds_Å": {"Ir1–C5": 2.13, "C2–C5": 1.49, "Ir1–C8": 2.15, "C8–C11": 1.5, "C11–H13": 1.18, "Ir1–C16": 2.44, "C14–C16": 1.51, "C16–C18": 1.51, "C18–C20": 1.44, "C14–C22": 1.44, "C20–C22": 1.48}, "bader_charge_e": -0.32, "bader_charges_e": {"Ir1": 0.28, "C2": -0.13, "C5": -0.1, "C8": -0.09, "C11": -0.18, "C14": -0.09, "C16": -0.12, "C18": -0.09, "C20": -0.09, "C22": -0.09}, "work_function_eV": {"clean": 5.53, "with_it": 4.69}, "d_band_centre_of_the_bonded_atoms_when_clean_eV": -2.04, "largest_move_of_a_slab_atom_Å": 0.14, "wavenumbers_cm-1": "15 49 71 106 122 128 140 146 198 208 229 242 283 386 391 438 440 500 515 534 540 565 576 689 714 720 737 781 801 802 899 902 930 939 943 950 964 968 975 1023 1038 1039 1042 1063 1131 1156 1174 1184 1223 1281 1311 1319 1335 1341 1378 1388 2124 2721 2904 2915 2944 2958 2963 2977 2986 3077 3082 3089 3096", "structure_Å": "Ir1 0.00 0.00 0.91; C2 -1.41 -2.35 2.07; H3 -1.08 -3.42 2.10; H4 -2.35 -2.26 2.63; C5 -0.33 -1.40 2.48; H6 -0.60 -0.83 3.39; H7 0.64 -1.89 2.61; C8 -0.67 1.67 2.09; H9 -0.50 1.43 3.15; H10 -0.02 2.50 1.77; C11 -2.12 1.93 1.80; H12 -2.83 1.56 2.55; H13 -2.32 3.10 1.78; C14 2.83 1.76 1.98; H15 2.31 2.65 2.33; C16 2.14 0.42 2.00; H17 1.57 0.30 2.94; C18 3.28 -0.57 1.98; H19 3.13 -1.59 2.32; C20 4.54 0.13 2.15; H21 5.43 -0.29 2.62; C22 4.25 1.58 2.15; H23 4.92 2.31 2.61; Ir(s) -0.35 1.31 -1.43; Ir(s) 0.20 -1.42 -1.41; Ir(s) 2.03 0.38 -0.70; Ir(s) -2.54 0.83 0.07; Ir(s) -1.98 -1.84 0.10; Ir(s) -3.11 3.51 0.04; Ir(s) 3.86 2.16 0.08; Ir(s) 4.41 -0.55 0.08"}}, "notes": ["Whatever has over nine atoms other than H is in a wider cell than the rest. Each energy is taken against its own cell's clean slab."], "doubts": ["Some of these results are doubtful; see the notes after them."], "notes_on_the_results": {"doubts": ["Ir(C2H4)2(Cp)* has a ring that lies on the slab, and holds its Ir by only one carbon, so it's well on the way to splitting.", "On a rigid slab the saddle has no imaginary mode, so its lowest one is left out of the rates.", "On PET-MAD the molecule broke as it landed in 14 of 112 tries, so it probably also has a faster way to split than this one."]}, "run_times": ["a search for a fragment's poses with the learned potential PET-MAD (143 atoms): 3,011 s on 16 vCPUs (Intel Xeon).", "a search for a step's saddles with the learned potential PET-MAD, 3 runs (143 atoms): 3,329 to 9,884 s each on 16 vCPUs (AMD EPYC, Intel Xeon).", "rev-vdW-DF2 search for a saddle and its ends in our DFT code, with the learned potential PET-MAD choosing the steps, 4 runs (143 atoms): 2,008 to 3,231 s each on 16 vCPUs (AMD EPYC, Intel Xeon).", "rev-vdW-DF2 relaxation of a slab in our DFT code (120 atoms): 117 s on 16 vCPUs (AMD EPYC).", "rev-vdW-DF2 single point on a slab in our DFT code, with a search for lower electronic states, 3 runs (120 to 143 atoms): 74 to 1,516 s each on 16 vCPUs (AMD EPYC, Intel Xeon).", "r²SCAN+rVV10 single point on a slab in our DFT code, with a search for lower electronic states, 2 runs (120 to 143 atoms): 294 to 389 s each on 16 vCPUs (AMD EPYC).", "optB88-vdW single point on a slab in our DFT code, with a search for lower electronic states, 2 runs (120 to 143 atoms): 106 to 160 s each on 16 vCPUs (AMD EPYC, Intel Xeon).", "RPBE single point on a slab in our DFT code, with a search for lower electronic states, 2 runs (120 to 143 atoms): 81 to 116 s each on 16 vCPUs (AMD EPYC, Intel Xeon).", "searches for saddles and their ends with a learned potential, and not DFT (143 atoms): 24 s on one shared H100.", "rev-vdW-DF2 force constants of an adsorbate by finite differences in our DFT code, 4 runs (143 atoms): 1,338 to 3,911 s each on 16 vCPUs (AMD EPYC, Intel Xeon)."]}